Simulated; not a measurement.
{"formula": "Y5BSe4", "space_group": "I4/m", "property": "relaxed structure and formation energy", "method": {"name": "r²SCAN", "program": "dft", "known_error": "On compounds other than oxides and halides in our tests, it missed measured formation enthalpies by 0.06 eV per atom and volumes by 1.6% on average. Its competing phases and elements may have used any of our builds. Put on one zero, their energies agreed within 0.13 meV per atom in nine of ten, but about one magnetic run in fifty ended in another state."}, "notes": ["A learned potential took the relaxation's first steps, and DFT finished it. No distortion of lower symmetry was looked for, except any that an order of spins or orbitals brings, so the crystal may be unstable against one.", "The hull is built from a list of measured and predicted phases of these elements, in the same method. Most of those were relaxed by a learned potential and then loosely by DFT, which in a few left the potential's cell as it was.", "In our tests the cohesive energies of 22 transition metals missed by 0.4 eV per atom on average, and a compound carries its elements' errors in proportion.", "The states at the Fermi level are averaged over about 0.1 eV.", "A label such as Y1 counts that element's sites, in the structure's order.", "Our list of phases has no other structure of this formula, so none was compared."], "values": {"formation_energy_eV_per_atom": -1.784, "energy_above_hull_meV_per_atom": 15, "cohesive_energy_eV_per_atom": 5.47, "band_gap_eV": 0.0, "states_at_fermi_level_per_eV_per_atom": 0.3, "unenhanced_sommerfeld_coefficient_mJ_per_K2_per_mol_of_atoms": 0.72, "density_g_per_cm3": 5.5, "volume_Å3_per_atom": 23.26, "magnetic_order": "none", "dimensions_of_bonding": 3, "is_polar": false, "nearest_neighbours_Å": {"Y–B": 2.58, "Y–Se": 2.86}, "neighbours": {"Y1": "2 B at 2.84 Å and 4 Se at 2.88 Å [YB₂Se₄ octahedron]", "Y2": "1 B at 2.58 Å, 5 Se at 2.86 to 3.07 Å and 2 Y at 3.64 Å [YBSe₅ octahedron, angles 82 to 97°]", "B": "6 Y (4 at 2.58 and 2 at 2.84 Å)", "Se": "6 Y at 2.86 to 3.07 Å"}, "lowest_mixture_of_other_formulas": [{"formula": "Y6BSe5", "space_group": "C2/m", "share_of_atoms": 0.96, "formation_energy_eV_per_atom": -1.854, "structure_is_from": "Alexandria"}, {"formula": "YB2", "space_group": "P6/mmm", "share_of_atoms": 0.03, "formation_energy_eV_per_atom": -0.629, "structure_is_from": "the Materials Project"}, {"formula": "Y", "share_of_atoms": 0.01}], "energy_above_that_mixture_meV_per_atom": 15}, "structure": {"cell": {"a": 9.043, "c": 5.69}, "sites": [["Y", "2a", 0, 0, 0], ["Y", "8h", 0.2303, 0.4085, 0], ["B", "2b", 0, 0, 0.5], ["Se", "8h", 0.0933, 0.6956, 0]], "relaxed_in": "r²SCAN", "before_relaxation": {"source": "a calculated one from the Alexandria database", "space_group": "I4/m", "cell": {"a": 9.07, "c": 5.701}, "sites": [["Y", "2a", 0, 0, 0], ["Y", "8h", 0.2311, 0.4083, 0], ["B", "2b", 0, 0, 0.5], ["Se", "8h", 0.0929, 0.6954, 0]]}}, "notes_on_the_results": {"notes": ["Through its 4 Se, Y1 shares edges with 4 Y, and corners with 12 Y (Y–Se–Y 84 to 172°). Through its 5 Se, Y2 shares edges with 8 Y, and corners with 9 Y (Y–Se–Y 78 to 175°). That count leaves out B.", "The formation energy is relative to hcp Y (ferromagnetic in r²SCAN, unlike the real metal; the moments lower that metal by about 40 meV per Y atom), α-rhombohedral B and trigonal Se.", "The relaxed crystal is itself among the listed phases, one from Alexandria.", "No lower state came from starting with parallel spins."]}, "run_times": {"relaxation_and_ground_state": ["The learned potential PET-MAD, first guess at the structure, which DFT may not use (10 atoms): 10 s on 4 vCPUs (AMD EPYC).", "r²SCAN single point, 5 runs (10 atoms): from 8 s (160 k-points, light settings) to 17 s (384 k-points) on 4 vCPUs (AMD EPYC), summing to 64 s.", "r²SCAN relaxation (10 atoms, 160 k-points, 5 steps): 9 s on 16 vCPUs (AMD EPYC).", "r²SCAN single point with band energies (10 atoms, 180 k-points, bands at 125 k-points): 11 s on 16 vCPUs (AMD EPYC).", "Together these used 10 vCPU-minutes."]}}